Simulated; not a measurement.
{"formula": "Ba2AuGa3Al4", "space_group": "P-4m2", "property": "orbital make-up of the electronic states", "method": {"name": "r²SCAN, with Löwdin's projections of the states", "program": "our DFT code", "known_error": "In our tests on 61 crystals, our DFT code and VASP agreed within 0.05 eV on a centre and 1 point on a share nine times in ten, but another choice of orbitals often changes a share by 10 to 60% of itself, and typically moves a centre by 0.1 eV, or by 0.3 for an early metal's d and 0.7 for a metal's p."}, "notes": ["Our DFT code projects the states on free atoms' orbitals, made orthogonal by Löwdin's method, and our own script averages over energy, so counts and shares are approximate.", "A shell's centre is the mean energy of the middle 80% of its filled states, over all its element's atoms, and its marks are the means around their 10% and 90% points. Its count includes its share of the bonds, so a formally empty shell has one too.", "Energies are from the Fermi level, and states are counted down to −12 eV, or −17 for Ba 5p, Ga 4s, Ga 4p and Al 3p. A shell may have gaps between its marks, so its centre is a mean and needn't be a level. Weight in a distant band can pull a mark far out, and the centre too.", "Densities of states are of both spins, and are converged to about 5%, except beside narrow peaks and in dips. Those at the Fermi level are averaged over about 0.1 eV, so beside a steep edge they take in its tail.", "The rest of the states lies in shells that aren't named, such as most elements' outer s, or in no orbital, as between the atoms. Most metals' empty p shells aren't projected on, so their neighbours' counts and shares take in part of that weight.", "The empty d shell of Ba is projected on for the shares, and not for the counts.", "The d shell of Ba is wide enough to take in part of the neighbours' states, so its weight at the Fermi level can be too high.", "These states are calculated without spin–orbit coupling, which would split Au 5d and Ba 5p."], "values": {"filled_shells": {"Ba 5p": {"electrons_per_atom": 5.9, "centre_eV": -13.42, "lower_mark_eV": -13.6, "upper_mark_eV": -12.0}, "Au 5d": {"electrons_per_atom": 9.6, "centre_eV": -5.07, "lower_mark_eV": -6.0, "upper_mark_eV": -3.7}, "Ga 4s": {"electrons_per_atom": 1.2, "centre_eV": -6.48, "lower_mark_eV": -8.8, "upper_mark_eV": -2.6}, "Ga 4p": {"electrons_per_atom": 2.6, "centre_eV": -2.77, "lower_mark_eV": -7.2, "upper_mark_eV": -0.6}, "Al 3p": {"electrons_per_atom": 2.2, "centre_eV": -3.17, "lower_mark_eV": -8.5, "upper_mark_eV": -0.5}}, "states_at_the_fermi_level_per_eV_per_atom": 0.39, "mean_states_per_eV_per_atom_in_ranges_from_the_fermi_level": {"−1.5 to 0 eV": 0.43, "−0.3 to 0 eV": 0.35, "0 to 0.3 eV": 0.32, "0 to 1.5 eV": 0.3}, "shares_at_the_fermi_level_percent": {"Al 3p": 33, "Ga 4p": 25, "Ba 5d": 23, "Au 5d": 3, "Ga 4s": 3, "the rest": 14}, "states_at_the_fermi_level_per_eV_per_atom_of_its_element": {"Ba 5d": 0.44, "Au 5d": 0.12, "Ga 4s": 0.032, "Ga 4p": 0.32, "Al 3p": 0.32}}, "structure": {"cell": {"a": 4.532, "c": 11.036}, "sites": [["Ba", "2g", 0, 0.5, 0.2497], ["Au", "1a", 0, 0, 0], ["Ga", "1b", 0.5, 0.5, 0], ["Ga", "2g", 0, 0.5, 0.6325], ["Al", "1c", 0.5, 0.5, 0.5], ["Al", "1d", 0, 0, 0.5], ["Al", "2g", 0, 0.5, 0.878]], "relaxed_in": "r²SCAN", "starting_structure": "a calculated one from the Alexandria database"}, "ground_state": {"method": "r²SCAN", "program": "our DFT code", "energy_above_hull_meV_per_atom": 31, "magnetic_order": "none"}, "notes_on_the_results": {"notes": ["Within 1.5 eV of the Fermi level the density of states, per eV and atom and averaged over about 0.1 eV, is highest (0.57) at −0.50 eV. Within 1.5 eV of the Fermi level it is lowest (0.17) at +0.90 eV."]}, "run_times": {"this_property": ["Our DFT code, r²SCAN single point with density of states, 2 runs (10 atoms, 256 k-points, 1,350-point k-mesh for the density of states): 29 to 33 s each on 16 vCPUs (AMD EPYC).", "Of these, the runs added for the analysis of the shells (methods run: r²SCAN) used 7.7 vCPU-minutes.", "Of these, the runs added for the analysis of the Fermi level (methods run: r²SCAN) used 8.8 vCPU-minutes.", "A calculation may also rest on runs that weren't added for it."]}}